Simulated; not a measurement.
{"material": "amorphous SiO₂/largely crystalline HfO₂ with an oxide layer of Cs, at 3.6×10¹⁴ cations/cm²", "family": "thinner and thicker dipole layers between amorphous silica and largely crystalline hafnia", "design": {"dopant": "Cs", "codopant": null, "share": 50, "cations": 4}, "added_cations_1e14_per_cm2": {"Cs": 3.63}, "method": "Learned potentials made this structure. NEP89 quenched the two films, and PET-MAD relaxed them, and then, with every mass set to 25 u, melted the middle of the stack at 5000 K, held it at 3200 K for 4.5 ps, cooled it to 1400 K in 9 ps and then to 100 K, and relaxed it. r²SCAN at 500 eV (PAW, Γ point, dipole correction) then relaxed it for up to 12 steps, towards 0.12 eV/Å. Atoms tagged 0 stayed where the potentials put them, and those tagged 2 moved as one body. The undoped stacks' and crystalline oxides' values were calculated beforehand in the DFT code, with the same PAW files. A threshold shift is the vacuum step of a blank, which is the same stack with a layer of HfO₂, less this stack's. The blank's layer has as many cations as this one. What HSE06 adds to the blank is taken from a blank with eight. No cell was tested for whether bonds still join the silica to the hafnia.", "check_against_measurements": "At this dose the method failed its check. With La, Al and Y, mean shifts from the blank were 0.165 V off, where predicting no shift gives 0.166, though the three came out in the measured order. From the stack with no layer, which wasn't the check's zero, they were 0.05 V off. The measured values were interpolated or scaled from other doses, and the other elements and quantities are unchecked at this one. No measured shift was compared for Cs.", "limits": "There is no silicon channel, gate metal or fixed charge, and the layer was put at the interface by hand. The potentials have no explicit long-range electrostatics. PET-MAD's energies favour large dipoles more than r²SCAN's do, so it probably exaggerates differences between layers. The slab's free faces can set its gap. The melt's height is fixed by an assumed volume for each oxide, which the added thickness mostly repeats.", "note": "This is one small glass. Its step scatters from glass to glass by 0.6 to 1.2 V, depending on the layer, so only the mean of many is a prediction. A state's shares are as the DFT code divides it among the atoms, and another division would give other shares.", "zero_of_the_shifts": "The blank only adds HfO₂ to HfO₂, which should shift nothing, yet its vacuum step lies 0.21 ± 0.05 V from that of the stack with no layer, for an unknown cause. So the zero of these shifts is unsure by about that much, and those from the blank were mostly more negative than the measured ones.", "threshold_shift_of_all_cells_V": {"mean": -1.535, "standard_error": 0.116, "cells": 126, "mean_from_the_stack_with_no_layer": -1.317}, "r2SCAN": {"vacuum_step_hafnia_less_silica_eV": -0.036, "slab_gap_eV": 4.047, "highest_filled_state_shares": {"O": 0.95, "Si": 0.0, "Hf": 0.05, "Cs": 0.0}, "lowest_empty_state_shares": {"O": 0.66, "Si": 0.27, "Hf": 0.02, "Cs": 0.05}, "threshold_shift_V": -1.756, "largest_force_left_eV_per_angstrom": 0.152, "dopants": {"Cs": {"effective_coordination_number": 5.81, "oxygen_bond_angstrom": 3.054, "share_of_its_oxygens_on_Si": 0.75, "share_of_its_oxygens_on_Hf": 0.4}}, "Si_O_Si_bridges": 45, "oxygens_on_one_Si": 6, "O_O_bonds": 0}, "structure_from_the_learned_potentials": {"cell_angstrom": [10.5, 10.5, 29.0], "elements": "O Si O O O O O O O O O O O Si Si Si O O Si Si O O O O Si Si O Si Si O Si O Si O O O O Si O Si Si O O O Si O O O O O Si O O O O O O O Si O Si O Si O O Si Si Si Si O O O O Hf O O O Hf O O O Hf O O Hf O O Hf Hf O O Hf O O O O Hf O O O O Hf Hf O Hf O Hf Hf O Hf O O O Hf O O Hf O O Hf O O O Hf Hf O Hf O O O O Hf Hf O O Hf O O O O O Hf O O Cs O Cs Cs O Cs", "tags": "100110001110111100110010000011100110110001111101011010011110000111001100121121222111221122211111122121222221211212221121221121112212211221112221111111", "positions_angstrom": [[6.771, 3.365, 14.738], [8.002, 7.991, 6.318], [7.133, 3.147, 7.689], [7.828, 6.615, 9.8], [0.708, 4.483, 9.889], [8.863, 3.274, 5.782], [6.727, 7.056, 5.932], [1.797, 2.548, 8.768], [9.203, 9.728, 17.785], [4.386, 6.954, 12.637], [1.33, 6.835, 10.927], [3.029, 1.208, 6.854], [0.42, 1.74, 13.432], [9.544, 9.408, 11.581], [0.734, 7.031, 12.489], [3.569, 7.95, 13.658], [7.755, 9.486, 5.657], [6.931, 1.698, 5.433], [4.495, 5.44, 12.002], [3.915, 10.483, 12.099], [6.109, 5.636, 8.065], [7.339, 0.576, 7.793], [0.192, 5.691, 13.088], [2.779, 5.827, 8.67], [5.842, 5.8, 6.477], [6.678, 1.872, 8.56], [9.803, 2.257, 8.237], [6.895, 0.259, 6.234], [4.865, 9.077, 9.697], [2.042, 7.269, 17.985], [5.47, 7.103, 16.011], [10.271, 7.116, 8.45], [10.006, 3.238, 6.919], [2.667, 1.023, 12.011], [4.74, 4.433, 13.265], [5.298, 10.439, 6.236], [5.737, 5.414, 10.877], [6.785, 0.364, 11.081], [10.113, 4.796, 7.365], [2.876, 5.554, 7.07], [8.895, 7.682, 9.108], [7.07, 1.728, 10.157], [5.471, 0.641, 12.054], [3.836, 9.41, 10.885], [5.425, 4.18, 14.826], [0.304, 2.124, 10.859], [8.03, 8.326, 7.903], [3.144, 5.017, 11.17], [1.516, 6.285, 6.485], [3.875, 9.542, 13.426], [0.976, 1.192, 12.089], [4.183, 9.732, 8.402], [8.144, 10.342, 11.888], [0.881, 2.665, 6.27], [4.234, 6.1, 6.347], [9.262, 8.857, 10.103], [1.987, 7.658, 13.428], [6.316, 9.72, 10.051], [1.971, 5.551, 10.128], [3.01, 3.944, 6.877], [10.464, 6.344, 7.026], [6.355, 4.455, 5.662], [4.367, 0.51, 7.44], [9.929, 8.118, 12.508], [0.394, 10.25, 11.601], [6.226, 6.284, 9.56], [2.219, 2.569, 7.188], [7.271, 3.165, 6.077], [0.426, 2.886, 9.478], [5.187, 7.524, 9.512], [9.401, 7.14, 6.02], [5.075, 1.674, 8.342], [5.738, 1.93, 17.9], [9.138, 10.097, 23.14], [7.422, 10.036, 19.572], [2.104, 9.74, 17.873], [5.638, 8.634, 21.746], [9.147, 5.865, 19.409], [2.138, 0.856, 21.56], [2.139, 3.382, 21.748], [7.389, 0.89, 23.515], [7.508, 8.591, 18.074], [0.357, 7.268, 19.931], [2.041, 4.476, 17.791], [7.388, 7.515, 22.036], [3.887, 6.141, 23.507], [7.421, 4.746, 19.754], [3.951, 3.307, 17.917], [2.139, 10.099, 23.141], [3.89, 8.949, 23.567], [9.136, 0.851, 21.557], [5.605, 0.589, 19.406], [7.419, 2.027, 19.916], [0.388, 4.738, 19.721], [5.814, 5.734, 15.265], [4.974, 6.933, 17.584], [7.425, 3.266, 18.327], [3.889, 0.891, 23.511], [2.139, 8.632, 21.749], [5.561, 9.522, 17.968], [5.639, 6.108, 21.554], [2.142, 5.823, 19.385], [3.888, 2.266, 22.04], [9.138, 3.377, 21.751], [5.639, 4.85, 23.136], [7.385, 3.701, 23.566], [3.887, 7.517, 22.038], [0.411, 3.28, 18.312], [7.387, 8.949, 23.563], [3.745, 8.555, 18.32], [2.107, 2.027, 17.87], [0.39, 3.698, 23.566], [7.245, 7.277, 19.647], [5.639, 10.1, 23.14], [9.14, 8.628, 21.748], [0.386, 6.139, 23.516], [9.148, 0.627, 19.409], [3.836, 9.988, 19.746], [9.142, 6.1, 21.555], [2.172, 0.697, 19.401], [2.133, 6.105, 21.557], [3.889, 3.7, 23.566], [6.837, 7.975, 16.187], [0.4, 8.553, 18.357], [0.388, 7.512, 22.041], [3.908, 7.252, 19.892], [5.608, 5.823, 19.384], [4.18, 7.755, 15.195], [0.389, 8.948, 23.567], [7.388, 6.142, 23.507], [3.903, 2.01, 19.788], [2.138, 4.849, 23.139], [7.387, 2.264, 22.041], [0.383, 10.016, 19.727], [3.883, 4.712, 19.499], [0.389, 2.263, 22.04], [5.638, 3.383, 21.746], [9.239, 7.252, 17.925], [4.291, 3.614, 15.887], [0.415, 2.031, 19.9], [5.641, 0.857, 21.559], [9.139, 4.848, 23.14], [0.386, 0.888, 23.511], [5.804, 4.441, 17.909], [7.285, 0.605, 15.057], [9.166, 1.997, 17.92], [8.561, 3.819, 12.17], [8.843, 5.966, 15.219], [9.16, 4.459, 17.864], [1.78, 3.853, 14.533]]}, "structure_after_r2SCAN": {"cell_angstrom": [10.5, 10.5, 29.0], "elements": "O Si O O O O O O O O O O O Si Si Si O O Si Si O O O O Si Si O Si Si O Si O Si O O O O Si O Si Si O O O Si O O O O O Si O O O O O O O Si O Si O Si O O Si Si Si Si O O O O Hf O O O Hf O O O Hf O O Hf O O Hf Hf O O Hf O O O O Hf O O O O Hf Hf O Hf O Hf Hf O Hf O O O Hf O O Hf O O Hf O O O Hf Hf O Hf O O O O Hf Hf O O Hf O O O O O Hf O O Cs O Cs Cs O Cs", "tags": "100110001110111100110010000011100110110001111101011010011110000111001100121121222111221122211111122121222221211212221121221121112212211221112221111111", "positions_angstrom": [[6.605, 3.687, 15.344], [8.002, 7.991, 6.318], [7.133, 3.147, 7.689], [7.823, 6.632, 9.809], [0.699, 4.479, 9.86], [8.863, 3.274, 5.782], [6.727, 7.056, 5.932], [1.797, 2.548, 8.768], [8.715, 10.109, 17.318], [4.242, 6.984, 12.552], [1.3, 6.868, 10.8], [3.029, 1.208, 6.854], [0.228, 1.571, 13.396], [9.493, 9.459, 11.496], [0.603, 7.043, 12.308], [3.353, 8.007, 13.494], [7.755, 9.486, 5.657], [6.931, 1.698, 5.433], [4.484, 5.467, 11.957], [3.83, 10.552, 12.029], [6.109, 5.636, 8.065], [7.339, 0.576, 7.793], [0.012, 5.685, 12.807], [2.779, 5.827, 8.67], [5.842, 5.8, 6.477], [6.678, 1.872, 8.56], [9.803, 2.257, 8.237], [6.895, 0.259, 6.234], [4.847, 9.085, 9.695], [1.61, 7.654, 17.467], [5.239, 7.43, 15.716], [10.271, 7.116, 8.45], [10.006, 3.238, 6.919], [2.586, 1.1, 11.95], [4.948, 4.467, 13.159], [5.298, 10.439, 6.236], [5.713, 5.443, 10.831], [6.732, 0.39, 11.066], [10.113, 4.796, 7.365], [2.876, 5.554, 7.07], [8.895, 7.682, 9.108], [7.047, 1.75, 10.154], [5.396, 0.691, 11.999], [3.781, 9.46, 10.831], [5.259, 4.442, 14.856], [0.246, 2.155, 10.858], [8.03, 8.326, 7.903], [3.113, 5.001, 11.166], [1.516, 6.285, 6.485], [3.695, 9.59, 13.311], [0.893, 1.164, 12.048], [4.183, 9.732, 8.402], [8.11, 10.388, 11.843], [0.881, 2.665, 6.27], [4.234, 6.1, 6.347], [9.222, 8.93, 10.017], [1.789, 7.698, 13.26], [6.293, 9.727, 10.055], [1.958, 5.542, 10.103], [3.01, 3.944, 6.877], [10.464, 6.344, 7.026], [6.355, 4.455, 5.662], [4.367, 0.51, 7.44], [9.814, 8.141, 12.388], [0.387, 10.232, 11.469], [6.221, 6.312, 9.541], [2.219, 2.569, 7.188], [7.271, 3.165, 6.077], [0.417, 2.885, 9.467], [5.173, 7.54, 9.49], [9.401, 7.14, 6.02], [5.075, 1.674, 8.342], [5.218, 2.281, 17.429], [8.672, 10.512, 22.641], [6.968, 10.412, 19.131], [1.652, 10.119, 17.394], [5.172, 9.049, 21.248], [8.687, 6.229, 18.921], [1.672, 1.272, 21.061], [1.673, 3.797, 21.25], [6.923, 1.306, 23.017], [7.028, 8.958, 17.696], [-0.072, 7.667, 19.428], [1.606, 4.863, 17.334], [6.921, 7.93, 21.538], [3.421, 6.557, 23.009], [6.993, 5.116, 19.151], [3.454, 3.671, 17.598], [1.673, 10.514, 22.643], [3.423, 9.365, 23.069], [8.67, 1.266, 21.058], [5.168, 0.986, 18.923], [6.97, 2.428, 19.342], [-0.072, 5.129, 19.244], [5.638, 6.038, 15.036], [4.835, 7.366, 17.299], [6.94, 3.642, 17.612], [3.423, 1.306, 23.013], [1.673, 9.047, 21.25], [5.124, 9.921, 17.499], [5.173, 6.523, 21.056], [1.677, 6.239, 18.905], [3.422, 2.682, 21.542], [8.672, 3.792, 21.253], [5.172, 5.266, 22.638], [6.919, 4.116, 23.068], [3.421, 7.933, 21.54], [-0.058, 3.686, 17.83], [6.921, 9.364, 23.064], [3.315, 8.957, 17.842], [1.632, 2.402, 17.394], [-0.076, 4.113, 23.068], [6.837, 7.657, 19.271], [5.173, 10.515, 22.641], [8.674, 9.044, 21.25], [-0.08, 6.554, 23.018], [8.669, 1.054, 18.911], [3.371, 10.39, 19.242], [8.676, 6.516, 21.057], [1.685, 1.068, 18.91], [1.667, 6.521, 21.059], [3.423, 4.116, 23.067], [6.503, 8.426, 15.687], [-0.052, 8.95, 17.872], [-0.078, 7.927, 21.543], [3.423, 7.662, 19.4], [5.18, 6.163, 18.982], [3.798, 7.855, 15.055], [-0.077, 9.363, 23.069], [6.922, 6.557, 23.009], [3.422, 2.407, 19.333], [1.672, 5.265, 22.641], [6.921, 2.679, 21.543], [-0.086, 10.413, 19.229], [3.398, 5.118, 19.115], [-0.077, 2.678, 21.542], [5.172, 3.799, 21.247], [8.762, 7.642, 17.466], [3.904, 3.932, 15.544], [-0.078, 2.426, 19.402], [5.175, 1.273, 21.061], [8.672, 5.264, 22.641], [-0.08, 1.304, 23.013], [5.246, 4.794, 17.512], [7.768, 0.921, 14.836], [8.742, 2.363, 17.362], [8.434, 3.862, 12.144], [8.616, 6.479, 14.845], [8.756, 4.86, 17.325], [1.502, 3.858, 14.283]]}, "run_times": ["melt and quench of 2 cells with the learned potential PET-MAD, 64 runs (150 atoms): 2,106 to 4,467 s each on 4 vCPUs (AMD EPYC, Intel Xeon).", "r²SCAN relaxation, 127 runs (150 atoms): 109 to 1,030 s each on 16 vCPUs (AMD EPYC, Intel Xeon).", "HSE06 single point, 4 runs (150 atoms): 405 to 669 s each on 16 vCPUs (AMD EPYC, Intel Xeon)."]}